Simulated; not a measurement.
{"formula": "KCoS2", "space_group": "P-3m1", "property": "relaxed structure and formation energy", "method": {"name": "r²SCAN", "program": "dft", "known_error": "On compounds other than oxides and halides in our tests, it missed measured formation enthalpies by 0.06 eV per atom and volumes by 1.6% on average. Its competing phases and elements may have used any of our builds. Put on one zero, their energies agreed within 0.13 meV per atom in nine of ten, but about one magnetic run in fifty ended in another state."}, "notes": ["A learned potential took the relaxation's first steps, and DFT finished it. No distortion of lower symmetry was looked for, except any that an order of spins or orbitals brings, so the crystal may be unstable against one.", "The hull is built from a list of measured and predicted phases of these elements, in the same method. Most of those were relaxed by a learned potential and then loosely by DFT, which in a few left the potential's cell as it was.", "In our tests the cohesive energies of 22 transition metals missed by 0.4 eV per atom on average, and a compound carries its elements' errors in proportion.", "The formation energy is relative to bcc K, ferromagnetic fcc Co (lower in r²SCAN than its usual form) and orthorhombic S₈.", "The gap in r²SCAN is typically 20 to 30% too narrow, by our tests."], "values": {"formation_energy_eV_per_atom": -0.798, "energy_above_hull_meV_per_atom": 49, "cohesive_energy_eV_per_atom": 3.67, "band_gap_eV": 1.32, "gap_is_direct": false, "least_direct_gap_eV": 1.48, "density_g_per_cm3": 3.65, "volume_Å3_per_atom": 18.42, "magnetic_order": "none", "dimensions_of_bonding": 3, "is_polar": false, "nearest_neighbours_Å": {"Co–S": 2.31, "K–S": 3.11}, "neighbours": {"K": "6 S at 3.11 Å", "Co": "6 S at 2.31 Å [CoS₆ octahedron, angles 82 to 98°]", "S": "3 Co at 2.31 Å and 3 K at 3.11 Å"}, "shortest_distances_of_other_pairs_Å": {"K–K": 3.48, "Co–Co": 3.48, "K–Co": 3.51}, "lowest_mixture_of_other_formulas": [{"formula": "K2CoS2", "space_group": "Ibam", "share_of_atoms": 0.446, "formation_energy_eV_per_atom": -1.06, "structure_is_from": "the Materials Project"}, {"formula": "Co3S4", "space_group": "Fd-3m", "share_of_atoms": 0.375, "formation_energy_eV_per_atom": -0.541, "structure_is_from": "the Materials Project"}, {"formula": "K2S3", "space_group": "Cmc2_1", "share_of_atoms": 0.179, "formation_energy_eV_per_atom": -0.955, "structure_is_from": "the Materials Project"}], "energy_above_that_mixture_meV_per_atom": 49}, "structure": {"cell": {"a": 3.482, "c": 7.016}, "sites": [["K", "1a", 0, 0, 0], ["Co", "1b", 0, 0, 0.5], ["S", "2d", "1/3", "2/3", 0.3381]], "relaxed_in": "r²SCAN", "before_relaxation": {"source": "a calculated one from the Alexandria database", "space_group": "P-3m1", "cell": {"a": 3.519, "c": 6.981}, "sites": [["K", "1a", 0, 0, 0], ["Co", "1b", 0, 0, 0.5], ["S", "2d", "1/3", "2/3", 0.3423]]}}, "notes_on_the_results": {"notes": ["Through its 6 S, Co shares edges with 6 Co. That count leaves out K.", "Another structure of this formula, one built by analogy in space group C2/c, lies 17 meV per atom below the crystal. That structure has a formation energy of −0.815 eV per atom and 24.0 Å³ per atom, and is listed with 8 atoms in its primitive cell. On its own mesh of k-points, that structure's gap is zero in r²SCAN (a full calculation may find another magnetic order, and a gap that differs by about 1 eV).", "The relaxed crystal is itself among the listed phases, one built by analogy with a form of LiCoS₂.", "No lower state came from starting with parallel or opposed spins.", "The band gap is indirect, from a point near k = (0.08, 0.06, 0.5) to a point near k = (0.25, 0, 0.33). The least direct gap lies at a point near k = (0.23, 0, 0.35). Here k is in the reciprocal axes of the conventional cell."]}, "run_times": {"relaxation_and_ground_state": ["The learned potential PET-OMat, first guess at the structure, which DFT may not use (4 atoms): 6 s on 4 vCPUs (AMD EPYC).", "r²SCAN single point, 7 runs: from 3 s (4 atoms, 108 k-points, light settings) to 18 s (4 atoms, 576 k-points, spin-polarised, light settings) on 4 vCPUs (Intel Xeon), summing to 68 s.", "r²SCAN single point, 2 runs (8 atoms, spin-polarised, light settings): 12 s (250 k-points) and 12 s (288 k-points) on 16 vCPUs (Intel Xeon).", "r²SCAN relaxation (4 atoms, 196 k-points, 6 steps): 7 s on 4 vCPUs (Intel Xeon).", "r²SCAN single point with band energies, 2 runs (4 atoms, 196 k-points): 10 s (bands at 27 k-points) and 12 s (bands at 102 k-points) on 4 vCPUs (Intel Xeon).", "Together these used 13 vCPU-minutes."]}}